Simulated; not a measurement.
{"formula": "Sr3Pd2Ga9", "space_group": "Immm", "property": "orbital make-up of the electronic states", "method": {"name": "r²SCAN, with Löwdin's projections of the states", "program": "our DFT code", "known_error": "In our tests on 61 crystals, our DFT code and VASP agreed within 0.05 eV on a centre and 1 point on a share nine times in ten, but another choice of orbitals often changes a share by 10 to 60% of itself, and typically moves a centre by 0.1 eV, or by 0.3 for an early metal's d and 0.7 for a metal's p."}, "notes": ["Our DFT code projects the states on free atoms' orbitals, made orthogonal by Löwdin's method, and our own script averages over energy, so counts and shares are approximate.", "A shell's centre is the mean energy of the middle 80% of its filled states, over all its element's atoms, and its marks are the means around their 10% and 90% points. Its count includes its share of the bonds, so a formally empty shell has one too.", "Energies are from the Fermi level, and states are counted down to −12 eV, or −17 for Ga 4s and Ga 4p. A shell may have gaps between its marks, so its centre is a mean and needn't be a level. Weight in a distant band can pull a mark far out, and the centre too.", "Densities of states are of both spins, and are converged to about 5%, except beside narrow peaks and in dips. Those at the Fermi level are averaged over about 0.1 eV, so beside a steep edge they take in its tail.", "The rest of the states lies in shells that aren't named, such as most elements' outer s, or in no orbital, as between the atoms. Most metals' empty p shells aren't projected on, so their neighbours' counts and shares take in part of that weight.", "The empty d shell of Sr is projected on for the shares, and not for the counts.", "The d shell of Sr is wide enough to take in part of the neighbours' states, so its weight at the Fermi level can be too high."], "values": {"filled_shells": {"Pd 4d": {"electrons_per_atom": 9.3, "centre_eV": -3.24, "lower_mark_eV": -4.7, "upper_mark_eV": -1.9}, "Ga 4s": {"electrons_per_atom": 1.2, "centre_eV": -6.41, "lower_mark_eV": -9.1, "upper_mark_eV": -2.1}, "Ga 4p": {"electrons_per_atom": 2.3, "centre_eV": -2.91, "lower_mark_eV": -7.3, "upper_mark_eV": -0.6}}, "states_at_the_fermi_level_per_eV_per_atom": 0.35, "mean_states_per_eV_per_atom_in_ranges_from_the_fermi_level": {"−1.5 to 0 eV": 0.43, "−0.3 to 0 eV": 0.34, "0 to 0.3 eV": 0.31, "0 to 1.5 eV": 0.32}, "shares_at_the_fermi_level_percent": {"Ga 4p": 57, "Sr 4d": 22, "Pd 4d": 10, "Ga 4s": 7, "the rest": 4}, "states_at_the_fermi_level_per_eV_per_atom_of_its_element": {"Sr 4d": 0.36, "Pd 4d": 0.25, "Ga 4s": 0.037, "Ga 4p": 0.31}}, "structure": {"cell": {"a": 4.391, "b": 9.994, "c": 12.828}, "sites": [["Sr", "2a", 0, 0, 0], ["Sr", "4i", 0, 0, 0.3099], ["Pd", "4h", 0, 0.2166, 0.5], ["Ga", "2d", 0.5, 0, 0.5], ["Ga", "8l", 0, 0.2799, 0.1284], ["Ga", "8l", 0, 0.3605, 0.3332]], "relaxed_in": "r²SCAN", "starting_structure": "a calculated one from the Alexandria database"}, "ground_state": {"method": "r²SCAN", "program": "our DFT code", "energy_above_hull_meV_per_atom": 64, "magnetic_order": "none"}, "notes_on_the_results": {"notes": ["Within 1.5 eV of the Fermi level the density of states, per eV and atom and averaged over about 0.1 eV, is highest (0.53) at −1.15 eV. Within 1.5 eV of the Fermi level it is lowest (0.24) at +1.10 eV."]}, "run_times": {"this_property": ["Our DFT code, r²SCAN single point with density of states, 2 runs (14 atoms, 9×9×9 k-mesh, 16×16×16 k-mesh for the density of states): 85 s to 1.9 min each on 16 vCPUs (AMD EPYC).", "Of these, the runs added for the analysis of the shells (methods run: r²SCAN) used 23 vCPU-minutes.", "Of these, the runs added for the analysis of the Fermi level (methods run: r²SCAN) used 30 vCPU-minutes.", "A calculation may also rest on runs that weren't added for it."]}}